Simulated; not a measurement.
{"formula": "Ti2AgSn", "space_group": "P4/mmm", "property": "relaxed structure and formation energy", "method": {"name": "r²SCAN", "program": "dft", "known_error": "On alloys and other crystals with few anions or none in our tests, it missed measured formation enthalpies by 0.05 eV per atom and volumes by 1.5% on average. Its competing phases and elements may have used any of our builds. Put on one zero, their energies agreed within 0.13 meV per atom in nine of ten, but about one magnetic run in fifty ended in another state."}, "notes": ["A learned potential took the relaxation's first steps, and DFT finished it. No distortion of lower symmetry was looked for, except any that an order of spins or orbitals brings, so the crystal may be unstable against one.", "The values with spin–orbit coupling rest on a further run, with no atom moved and the spins started along c. All the others leave it out.", "The hull is built from a list of measured and predicted phases of these elements, in the same method. Most of those were relaxed by a learned potential and then loosely by DFT, which in a few left the potential's cell as it was.", "In our tests the cohesive energies of 22 transition metals missed by 0.4 eV per atom on average, and a compound carries its elements' errors in proportion.", "The states at the Fermi level are averaged over about 0.1 eV.", "The formation energy is relative to ω-Ti (lower in r²SCAN than its usual form), fcc Ag and grey Sn.", "Our list of phases has no other structure of this formula, so none was compared.", "r²SCAN puts grey tin, the reference for Sn, about 0.1 eV per atom too far below white tin, the metal (against the real difference in Mehl et al., arXiv:2010.07168). So a metal's formation energy can be about 0.1 eV too high for each Sn atom, as our fit to measured intermetallics also finds, with a wide scatter. That changes its energy above the hull only where elemental Sn is a competing phase.", "r²SCAN can give a metal moments that are too large, or that the real one lacks, and can choose the wrong order."], "values": {"formation_energy_eV_per_atom": -0.229, "energy_above_hull_meV_per_atom": 58, "cohesive_energy_eV_per_atom": 4.1, "band_gap_eV": 0.0, "states_at_fermi_level_per_eV_per_atom": 0.29, "unenhanced_sommerfeld_coefficient_mJ_per_K2_per_mol_of_atoms": 0.68, "density_g_per_cm3": 7.35, "volume_Å3_per_atom": 18.21, "magnetic_order": "antiferromagnetic", "kind_of_order_is_decided_in_this_method": true, "net_moment_μB_per_formula_unit": 0.0, "formation_energy_with_spin_orbit_eV_per_atom": -0.23, "band_gap_with_spin_orbit_eV": 0.0, "states_at_fermi_level_with_spin_orbit_per_eV_per_atom": 0.29, "dimensions_of_bonding": 3, "is_polar": false, "nearest_neighbours_Å": {"Ag–Sn": 2.91, "Ti–Ti": 2.91}, "neighbours": {"Ti": "4 Ti at 2.91 Å, 4 Ag at 2.97 Å and 4 Sn at 2.97 Å [cuboctahedron]", "Ag": "4 Sn at 2.91 Å and 8 Ti at 2.97 Å [cuboctahedron]", "Sn": "4 Ag at 2.91 Å and 8 Ti at 2.97 Å [cuboctahedron]"}, "lowest_mixture_of_other_formulas": [{"formula": "Ti2Sn", "space_group": "P6_3/mmc", "share_of_atoms": 0.75, "formation_energy_eV_per_atom": -0.382, "structure_is_from": "the Materials Project"}, {"formula": "Ag", "share_of_atoms": 0.25}], "energy_above_that_mixture_meV_per_atom": 58}, "structure": {"cell": {"a": 4.122, "c": 4.286}, "sites": [["Ti", "2e", 0, 0.5, 0.5], ["Ag", "1a", 0, 0, 0], ["Sn", "1c", 0.5, 0.5, 0]], "relaxed_in": "r²SCAN", "before_relaxation": {"source": "a calculated one from the Alexandria database", "space_group": "P4/mmm", "cell": {"a": 4.15, "c": 4.213}, "sites": [["Ti", "2e", 0, 0.5, 0.5], ["Ag", "1a", 0, 0, 0], ["Sn", "1c", 0.5, 0.5, 0]]}}, "notes_on_the_results": {"notes": ["Its electrons could fill whole bands, but these overlap the next by at least 1.40 eV."]}, "run_times": {"relaxation_and_ground_state": ["The learned potential PET-MAD, first guess at the structure, which DFT may not use (4 atoms): 12 s on 4 vCPUs (AMD EPYC).", "r²SCAN single point, 12 runs: from 3 s (4 atoms, 432 k-points, light settings) to 51 s (8 atoms, 576 k-points, spin-polarised) on 4 vCPUs, summing to 3.5 min.", "r²SCAN single point (8 atoms, 576 k-points, spin-polarised): 20 s on 16 vCPUs (AMD EPYC).", "r²SCAN relaxation (4 atoms, 588 k-points, spin-polarised, 5 steps): 11 s on 4 vCPUs (AMD EPYC).", "r²SCAN relaxation, 4 runs (spin-polarised): from 14 s (4 atoms, 2,816 k-points, 5 steps) to 26 s (8 atoms, 576 k-points, 4 steps) on 16 vCPUs (AMD EPYC), summing to 73 s.", "r²SCAN single point with band energies (8 atoms, 576 k-points, bands at 160 k-points, spin-polarised): 19 s on 16 vCPUs (AMD EPYC).", "r²SCAN single point with density of states (8 atoms, 128 k-points, 1,024-point k-mesh for the density of states, spin-polarised): 14 s on 16 vCPUs (AMD EPYC).", "r²SCAN+SOC single point with density of states (8 atoms, 128 k-points, 1,024-point k-mesh for the density of states): 30 s on 16 vCPUs (Intel Xeon).", "Together these used 57 vCPU-minutes."]}}